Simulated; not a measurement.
{"property": "hyperfine couplings of a paramagnetic defect, as ESR and ENDOR would see them", "host": "Hf₀.₅Zr₀.₅O₂ in hafnia's polar orthorhombic form, with Hf and Zr in alternate (001) planes", "formula": "HfZrO4", "defect": "Al on a site of Hf next to N on a site of O", "symbol": "Al_Hf–N_O", "charge": -1, "spin_S": "1/2", "lies_on": "site 2 of O's 4 kinds (2 Hf and 1 Zr at a mean 2.11 Å in the crystal)", "method": "Every coupling is calculated by DFT, and not measured, in the plane-wave PAW program VASP 6.6.1 (a patched build), with the tensors as in Szász, Hornos, Marsman and Gali (Phys. Rev. B 88, 075202). Each is under its method's name: the screened hybrid HSE06; DD-PBE0, an unscreened hybrid with a share of 1/ε∞ = 0.205 of exact exchange (with ε∞ from r²SCAN in our DFT code); the meta-GGA r²SCAN; or the GGA PBEsol. With less exact exchange a trapped carrier tends to spread further. The cell has 144 sites, on r²SCAN's lattice from our DFT code, with the Γ point alone, a cutoff of 400 eV and the PAW files Al_GW, Hf_sv, N, O and Zr_sv_GW. The starting structure and the spin came from an earlier search over sites, shapes and spins, in r²SCAN and HSE06 in our DFT code. HSE06 relaxed it at that spin, aiming at forces under 0.05 eV/Å. Each method was then made self-consistent at that one structure and spin, from HSE06's orbitals. The contact term includes VASP's perturbative term for the core's polarisation at N and O, which VASP finds with a GGA's potential in every method. It leaves out the frozen core's polarisation at Al, Hf and Zr. No quadrupole coupling is given for Hf, as the field gradient there depends too much on the PAW file or on spin–orbit coupling. The calculation is scalar-relativistic, with no spin–orbit coupling, and so has no g shift and no orbital term. It has no vibrations either. Nuclear spins, moments and abundances are from EasySpin's table, after Stone (IAEA INDC(NDS)-0658 and 0650).", "lab_check": "For nuclei other than transition-metal guests' own, the method passed its check against 73 measured couplings of 45 centres: HSE06's median error in a coupling's size was 7%, with 65 within 30%. DD-PBE0's was 7%, r²SCAN's 10% and PBEsol's 19%. HSE06's median error in 16 measured quadrupole couplings' sizes was 8%, and 58 of 71 centres had the point group of their source's model. Signs weren't checked, and many of the measured values were read from abstracts or from others' tables. Another 8 measured centres have no finished calculation.", "known_error": "In tests in HSE06 on a few centres, the largest coupling of the atom with the most spin changed by up to 7% in a cell twice as large (5 centres, in SiC, AlN, Si₃N₄ and HfO₂), by up to 3% with a higher cutoff and finer grids (9 centres), and by under 1% when relaxed further (10). In the first two of those tests, weaker couplings changed by up to 11% and 6%. All of those were at the Γ point. For five more centres in smaller cells of InGaZnO₄, In₂O₃ and ZnO, three of them at a mean-value point, the higher cutoff and finer grids changed none by over 4%. In narrower gaps the spin reaches further, and the errors are larger: for Se⁺ in Si, in PBEsol, 512 sites on a mesh changed the nearest Si's coupling by about 20%, and a weaker one by over a factor of two. Each PAW file was tested on a few small radicals or free ions, against all-electron X2C in PySCF in the same functional, with the coupling's operator by our own code. Each isotope below has VASP's error in a for the worst test with s-like spin, and for the worst with pure p or d spin, whose a comes from polarisation alone, where there was such a test. Those errors are percentages of the all-electron HSE06 value, and a positive one lies on the side away from zero. With p or d spin, much of r²SCAN's and PBEsol's difference from HSE06 in a is this error in the core's treatment, so b and the atoms' spins compare the functionals more fairly. The field gradients weren't tested in that way. Quadrupole couplings of B, Zn, Ga, Ge and In may be somewhat off. Searching 61 defects again, with three times the random moves, found a lower state at 7 of their 183 stable charges (4%).", "definitions": "Couplings are for H = S·A·I, with the state's whole spin S, and include the sign of the isotope's magnetic moment. The isotropic part a is the contact term. The axial part b is half of the dipolar principal value of largest size, so an axial tensor has a + 2b along its axis and a − b across it. At g = 2, 28.0 MHz splits a line by 1 mT. Vzz is the electric field gradient's principal value of largest size, and η is |Vxx − Vyy|/|Vzz|. In the methods other than HSE06, b and Vzz are from the principal values whose axes lie nearest to HSE06's. An atom's spin is the net spin, in electrons, of all the space that is nearer to it than to any other atom, so a vacancy's is shared among its neighbours. The parts by angular momentum are those within its PAW sphere, which misses much of a diffuse orbital and can take in some of a neighbour's. Places are in Å from the defect's middle. They and the axes are in the Cartesian frame of the primitive cell below. A small v is a vacancy.", "notes": ["In the search this charge was never the lowest, at any Fermi level in the gap, so it would be seen only out of equilibrium, as after light or irradiation.", "The quadrupole coupling of Al may be somewhat too small, through its PAW file.", "A small a of Zr is rough, and wasn't used in finding the point group. The couplings were calculated with VASP's fine grid doubled. "], "structure_in_HSE06": {"in_words": "One Al lies on a 7-fold site of Hf, with 5 O at 1.91 to 2.06 Å and 1 N at 1.97 Å. One N lies on a 3-fold site of O, with 1 Al at 1.97 Å, 1 Hf at 2.23 Å, 1 Zr at 2.25 Å and 4 O at 2.64 to 2.87 Å. Those two atoms are 1.97 Å apart.", "atoms_as_element_x_y_z_spin": ["Al 0.53 -0.71 0.43 0.00", "N -0.53 0.71 -0.43 0.87", "O 0.86 0.24 2.06 0.01", "O 2.06 0.24 -0.40 0.02", "O -0.95 -1.72 1.37 0.00", "O 1.61 -2.06 1.49 0.00", "O 1.27 -2.03 -0.96 0.00", "Hf -2.28 1.90 0.27 -0.01", "Zr 0.00 1.88 -2.29 0.00", "O -3.18 0.25 -0.49 0.04", "O -1.26 3.25 -1.00 0.00", "O -1.44 -1.94 -1.18 0.02", "O -1.81 0.98 2.12 0.00", "O -1.77 0.92 -3.04 0.02", "O 1.36 2.91 -1.01 0.02"]}, "spin_on_all_atoms_by_element": {"HSE06": {"Al": 0.0, "Hf": 0.0, "N": 0.87, "O": 0.15, "Zr": -0.01}, "DD-PBE0": {"Al": 0.0, "Hf": 0.0, "N": 0.86, "O": 0.15, "Zr": -0.01}, "r²SCAN": {"Al": -0.01, "Hf": -0.01, "N": 0.85, "O": 0.16, "Zr": -0.01}, "PBEsol": {"Al": 0.0, "Hf": 0.0, "N": 0.8, "O": 0.21, "Zr": 0.0}}, "isotopes": {"¹⁴N": {"I": "1", "γ/2π_MHz/T": 3.078, "Q_barn": 0.02044, "natural_abundance_percent": 99.632, "tests_on_radicals": {"with s-like spin": {"all_electron_a_in_HSE06_MHz": 127, "VASP's_error_percent": {"HSE06": 2, "r²SCAN": 13, "PBEsol": 5}}, "with pure p spin": {"all_electron_a_in_HSE06_MHz": 26.2, "VASP's_error_percent": {"HSE06": 6, "r²SCAN": 67, "PBEsol": 22}}, "VASP's_error_in_b_in_HSE06_percent": 3}}, "²⁷Al": {"I": "5/2", "γ/2π_MHz/T": 11.103, "Q_barn": 0.1466, "natural_abundance_percent": 100.0, "tests_on_radicals": {"with s-like spin": {"all_electron_a_in_HSE06_MHz": 640, "VASP's_error_percent": {"HSE06": -1, "r²SCAN": -5, "PBEsol": 0}}, "with pure p spin": {"all_electron_a_in_HSE06_MHz": -118, "VASP's_error_percent": {"HSE06": 4, "r²SCAN": 11, "PBEsol": -4}}, "VASP's_error_in_b_in_HSE06_percent": 0}}, "¹⁷O": {"I": "5/2", "γ/2π_MHz/T": -5.774, "Q_barn": -0.0256, "natural_abundance_percent": 0.038, "tests_on_radicals": {"with s-like spin": {"all_electron_a_in_HSE06_MHz": -275, "VASP's_error_percent": {"HSE06": 3, "r²SCAN": 15, "PBEsol": 6}}, "with pure p spin": {"all_electron_a_in_HSE06_MHz": -58.8, "VASP's_error_percent": {"HSE06": 5, "r²SCAN": 69, "PBEsol": 19}}, "VASP's_error_in_b_in_HSE06_percent": 2}}, "¹⁷⁷Hf": {"I": "7/2", "γ/2π_MHz/T": 1.728, "Q_barn": 3.37, "natural_abundance_percent": 18.6, "tests_on_radicals": {"with pure d spin": "none", "with s-like spin": {"all_electron_a_in_HSE06_MHz": 511, "VASP's_error_percent": {"HSE06": 10, "r²SCAN": 10, "PBEsol": 12}}, "VASP's_error_in_b_in_HSE06_percent": -7}}, "⁹¹Zr": {"I": "5/2", "γ/2π_MHz/T": -3.975, "Q_barn": -0.176, "natural_abundance_percent": 11.22, "tests_on_radicals": {"with pure d spin": {"all_electron_a_in_HSE06_MHz": 241, "VASP's_error_percent": {"HSE06": 16, "r²SCAN": 58}}, "with s-like spin": {"all_electron_a_in_HSE06_MHz": -255, "VASP's_error_percent": {"HSE06": -12, "r²SCAN": -9, "PBEsol": -10}}, "VASP's_error_in_b_in_HSE06_percent": 0}}}, "about_the_shells": "No symmetry was imposed on the runs. The approximate point group has those of the crystal's operations that keep the nearby atoms within 0.07 Å (0.2 Å in a flexible network, if its bonds match), and the main spins and their couplings within 15%, in HSE06 or on a mesh if one was run. Spins and tensors are averaged over it, since the supercell and its k-point often have less symmetry than the defect. Where they split like nuclei by more than that, the group found is too low. A shell is the nuclei of one element that lie about as far from the defect's middle and whose principal values match within about 5% of the largest, by symmetry or by chance. Its values are their mean, and its place, neighbours and axis are those of one of them. Only the defect's own atoms, those with the most spin and the most strongly coupled are given, and none that lies nearly as close to the defect's image in the next cell. The values are for one frozen structure, whose spin can be gathered on fewer atoms than ESR finds. A real centre that hops or tunnels between like distortions shows their average, and one on another of the host's sites may differ.", "approximate_point_group": "C1", "shells": [{"nucleus": "¹⁴N", "count": 1, "role": "the defect's own and the one with the most spin in HSE06", "place_Å": "-0.53 0.71 -0.43", "neighbours": "1 Al at 1.97 Å, 1 Hf at 2.23 Å and 1 Zr at 2.25 Å", "spin_on_each_atom": {"HSE06": 0.867, "DD-PBE0": 0.859, "r²SCAN": 0.854, "PBEsol": 0.795}, "spin_in_its_sphere_in_HSE06": {"s": 0.019, "p": 0.535}, "isotropic_a_MHz": {"HSE06": 22.3, "DD-PBE0": 21.1, "r²SCAN": 47.4, "PBEsol": 18.0}, "core's_part_of_a_in_HSE06_MHz": -38.5, "axial_b_MHz": {"HSE06": 37.8, "DD-PBE0": 37.6, "r²SCAN": 37.9, "PBEsol": 34.5}, "principal_values_in_HSE06_MHz": [97.8, -15.9, -15.0], "axis_of_b_in_HSE06": "0.75 0.58 0.32", "quadrupole_coupling_eQVzz/h_MHz": {"HSE06": 5.72, "DD-PBE0": 5.7, "r²SCAN": 5.62, "PBEsol": 5.36}, "η_in_HSE06": 0.18}, {"nucleus": "²⁷Al", "count": 1, "role": "the defect's own", "place_Å": "0.53 -0.71 0.43", "from_the_nearest_atom_with_the_most_spin_Å": 1.97, "neighbours": "5 O at 1.91 to 2.06 Å and 1 N at 1.97 Å", "spin_on_each_atom": {"HSE06": -0.004, "DD-PBE0": -0.003, "r²SCAN": -0.005, "PBEsol": -0.003}, "spin_in_its_sphere_in_HSE06": {"s": -0.004, "p": -0.004, "d": 0.001}, "isotropic_a_MHz": {"HSE06": -36.4, "DD-PBE0": -35.7, "r²SCAN": -37.8, "PBEsol": -34.7}, "axial_b_MHz": {"HSE06": 0.89, "DD-PBE0": 0.89, "r²SCAN": 0.78, "PBEsol": 0.91}, "principal_values_in_HSE06_MHz": [-37.3, -37.1, -34.6], "axis_of_b_in_HSE06": "-0.17 0.98 -0.14", "quadrupole_coupling_eQVzz/h_MHz": {"HSE06": -5.94, "DD-PBE0": -5.93, "r²SCAN": -5.79, "PBEsol": -5.78}, "η_in_HSE06": 0.51}, {"nucleus": "¹⁷O", "count": 1, "place_Å": "-3.18 0.25 -0.49", "from_the_nearest_atom_with_the_most_spin_Å": 2.69, "neighbours": "2 Hf at 2.02 to 2.16 Å and 1 Zr at 2.16 Å", "spin_on_each_atom": {"HSE06": 0.042, "DD-PBE0": 0.044, "r²SCAN": 0.047, "PBEsol": 0.059}, "spin_in_its_sphere_in_HSE06": {"s": 0.002, "p": 0.035}, "isotropic_a_MHz": {"HSE06": -15.2, "DD-PBE0": -14.8, "r²SCAN": -17.8, "PBEsol": -12.8}, "core's_part_of_a_in_HSE06_MHz": 5.82, "axial_b_MHz": {"HSE06": -7.21, "DD-PBE0": -7.45, "r²SCAN": -8.09, "PBEsol": -9.32}, "principal_values_in_HSE06_MHz": [-29.6, -8.01, -7.92], "axis_of_b_in_HSE06": "0.99 -0.10 -0.02", "quadrupole_coupling_eQVzz/h_MHz": {"HSE06": 1.57, "DD-PBE0": 1.52, "r²SCAN": 1.41, "PBEsol": 1.34}, "η_in_HSE06": 0.55}, {"nucleus": "¹⁷⁷Hf", "count": 1, "place_Å": "-2.28 1.90 0.27", "from_the_nearest_atom_with_the_most_spin_Å": 2.23, "neighbours": "6 O at 2.02 to 2.32 Å and 1 N at 2.23 Å", "spin_on_each_atom": {"HSE06": -0.006, "DD-PBE0": -0.006, "r²SCAN": -0.008, "PBEsol": -0.005}, "spin_in_its_sphere_in_HSE06": {"s": -0.001, "d": -0.008}, "isotropic_a_MHz": {"HSE06": -20.4, "DD-PBE0": -19.6, "r²SCAN": -22.0, "PBEsol": -16.7}, "axial_b_MHz": {"HSE06": -0.7, "DD-PBE0": -0.68, "r²SCAN": -0.7, "PBEsol": -0.57}, "principal_values_in_HSE06_MHz": [-21.8, -20.2, -19.1], "axis_of_b_in_HSE06": "0.90 -0.44 0.08"}, {"nucleus": "¹⁷O", "count": 1, "place_Å": "2.06 0.24 -0.40", "from_the_nearest_atom_with_the_most_spin_Å": 2.64, "neighbours": "1 Al at 1.99 Å, 1 Hf at 2.01 Å and 1 Zr at 2.14 Å", "spin_on_each_atom": {"HSE06": 0.023, "DD-PBE0": 0.025, "r²SCAN": 0.028, "PBEsol": 0.037}, "spin_in_its_sphere_in_HSE06": {"s": 0.001, "p": 0.019}, "isotropic_a_MHz": {"HSE06": -7.96, "DD-PBE0": -7.83, "r²SCAN": -9.43, "PBEsol": -7.04}, "core's_part_of_a_in_HSE06_MHz": 3.18, "axial_b_MHz": {"HSE06": -4.21, "DD-PBE0": -4.41, "r²SCAN": -4.98, "PBEsol": -6.12}, "principal_values_in_HSE06_MHz": [-16.4, -3.82, -3.66], "axis_of_b_in_HSE06": "0.91 -0.41 0.02", "quadrupole_coupling_eQVzz/h_MHz": {"HSE06": -1.59, "DD-PBE0": -1.56, "r²SCAN": -1.5, "PBEsol": -1.34}, "η_in_HSE06": 0.98}, {"nucleus": "¹⁷O", "count": 1, "place_Å": "-1.77 0.92 -3.04", "from_the_nearest_atom_with_the_most_spin_Å": 2.89, "neighbours": "2 Zr at 2.04 to 2.14 Å and 1 Hf at 2.13 Å", "spin_on_each_atom": {"HSE06": 0.018, "DD-PBE0": 0.019, "r²SCAN": 0.019, "PBEsol": 0.023}, "spin_in_its_sphere_in_HSE06": {"s": 0.001, "p": 0.015}, "isotropic_a_MHz": {"HSE06": -7.74, "DD-PBE0": -7.61, "r²SCAN": -8.66, "PBEsol": -7.2}, "core's_part_of_a_in_HSE06_MHz": 2.45, "axial_b_MHz": {"HSE06": -3.26, "DD-PBE0": -3.34, "r²SCAN": -3.51, "PBEsol": -3.82}, "principal_values_in_HSE06_MHz": [-14.3, -4.53, -4.44], "axis_of_b_in_HSE06": "0.33 -0.04 0.94", "quadrupole_coupling_eQVzz/h_MHz": {"HSE06": 1.78, "DD-PBE0": 1.74, "r²SCAN": 1.65, "PBEsol": 1.55}, "η_in_HSE06": 0.87}, {"nucleus": "¹⁷O", "count": 1, "place_Å": "-1.44 -1.94 -1.18", "from_the_nearest_atom_with_the_most_spin_Å": 2.9, "neighbours": "1 Hf at 2.02 Å and 2 Zr at 2.02 to 2.12 Å", "spin_on_each_atom": {"HSE06": 0.016, "DD-PBE0": 0.017, "r²SCAN": 0.018, "PBEsol": 0.02}, "spin_in_its_sphere_in_HSE06": {"s": 0.001, "p": 0.012}, "isotropic_a_MHz": {"HSE06": -7.16, "DD-PBE0": -6.97, "r²SCAN": -8.06, "PBEsol": -5.72}, "core's_part_of_a_in_HSE06_MHz": 1.97, "axial_b_MHz": {"HSE06": -2.73, "DD-PBE0": -2.79, "r²SCAN": -2.98, "PBEsol": -3.15}, "principal_values_in_HSE06_MHz": [-12.6, -4.47, -4.38], "axis_of_b_in_HSE06": "0.43 0.88 0.21", "quadrupole_coupling_eQVzz/h_MHz": {"HSE06": -0.95, "DD-PBE0": -0.96, "r²SCAN": -1.01, "PBEsol": -1.03}, "η_in_HSE06": 0.83}, {"nucleus": "⁹¹Zr", "count": 1, "place_Å": "0.00 1.88 -2.29", "from_the_nearest_atom_with_the_most_spin_Å": 2.25, "neighbours": "6 O at 2.01 to 2.34 Å and 1 N at 2.25 Å", "spin_on_each_atom": {"HSE06": -0.004, "DD-PBE0": -0.004, "r²SCAN": -0.006, "PBEsol": -0.002}, "spin_in_its_sphere_in_HSE06": {"s": -0.003, "d": -0.006, "f": 0.001}, "isotropic_a_MHz": {"HSE06": 8.93, "DD-PBE0": 8.85, "r²SCAN": 9.41, "PBEsol": 5.87}, "axial_b_MHz": {"HSE06": -0.97, "DD-PBE0": -0.99, "r²SCAN": -1.02, "PBEsol": -1.08}, "principal_values_in_HSE06_MHz": [10.2, 9.57, 7.0], "axis_of_b_in_HSE06": "0.30 -0.23 0.93", "quadrupole_coupling_eQVzz/h_MHz": {"HSE06": 26.3, "DD-PBE0": 26.2, "r²SCAN": 26.0, "PBEsol": 25.4}, "η_in_HSE06": 0.61}], "agreement_between_methods": {"about": "Each is against HSE06. The overlap is 1 − Σ|s − s′|/Σ(|s| + |s′|) over all atoms, and is 1 where their spins are the same. The counts and the mean are over the shells above that have a principal value of 5 MHz or more in HSE06, and the mean is of the changes' sizes, in the principal value whose axis lies nearest to that of HSE06's largest. DD-PBE0 has nearly HSE06's share of exact exchange in this host, so their agreement is little test.", "DD-PBE0": {"overlap_of_the_atoms'_spins": 0.99, "shells_with_the_same_sign_of_a": "8 of 8", "same_strongest_shell": true, "mean_change_in_the_largest_principal_value_percent": 1}, "r²SCAN": {"overlap_of_the_atoms'_spins": 0.98, "shells_with_the_same_sign_of_a": "8 of 8", "same_strongest_shell": true, "mean_change_in_the_largest_principal_value_percent": 12}, "PBEsol": {"overlap_of_the_atoms'_spins": 0.93, "shells_with_the_same_sign_of_a": "8 of 8", "same_strongest_shell": true, "mean_change_in_the_largest_principal_value_percent": 12}}, "host_crystal": {"space_group": "Pc", "primitive_cell_Å": ["0.0000 5.0511 0.0000", "-0.0077 0.0000 5.0781", "5.2654 0.0000 -0.0080"], "supercell_matrix": [[-2, 1, -1], [1, -2, -1], [-1, -2, 1]], "nearest_image_Å": 12.5}, "run_times": ["a rough start in PBEsol or PBEsol+U, an HSE06 relaxation, and the couplings in HSE06 and then in the three other methods, in VASP (144 atoms): 9,042 s on 16 vCPUs (AMD EPYC)."]}